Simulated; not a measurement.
{"formula": "Mg2SnO4", "space_group": "P4_122", "property": "shifts of the vibrations at Γ with pressure", "method": {"name": "harmonic modes at Γ, from force constants by perturbation theory in r²SCAN, in cells with 2% less and more volume, with the shape and atoms relaxed", "program": "The DFT code, with our own scripts for the modes and their slopes", "known_error": "In our tests on 14 insulators without moments, half of 62 measured slopes, all under 10 cm⁻¹ per GPa, were met within 0.4, and nine in ten within 1.1."}, "notes": ["A Grüneisen parameter is −d ln ν/d ln V, and a slope is that times the frequency over the bulk modulus, both at zero pressure and 0 K.", "In our tests, two codes' Grüneisen parameters differed by up to 0.15 for lines above 170 cm⁻¹, and mostly by up to 0.4 for those from 90 to 150, and none under 90 was compared. For a line near 90 cm⁻¹ that pressure softens fast, they were −5.9 and −4.4.", "Polar modes are taken at their transverse frequencies.", "The values leave out spin–orbit coupling.", "The remaining notes are on the crystal's structure and ground state.", "The gap in r²SCAN is typically 20 to 30% too narrow, by our tests."], "values": {"highest_mode_slope_cm-1_per_GPa": 4.8, "highest_mode_gruneisen_parameter": 1.07, "least_gruneisen_parameter_of_modes_from_50_cm-1": -0.4, "modes": [{"frequency_cm-1": 115, "symmetry": "B1", "allowed_in": "Raman", "gruneisen_parameter": -0.4, "slope_cm-1_per_GPa": -0.3, "kinetic_energy_and_motion": "Sn 80%"}, {"frequency_cm-1": 118, "symmetry": "B2", "allowed_in": "Raman", "gruneisen_parameter": -0.3, "slope_cm-1_per_GPa": -0.2, "kinetic_energy_and_motion": "Sn 74%, O 16%"}, {"frequency_cm-1": 119, "symmetry": "A2", "allowed_in": "infrared", "gruneisen_parameter": -0.2, "slope_cm-1_per_GPa": -0.2, "kinetic_energy_and_motion": "Sn 67%, O 18%"}, {"frequency_cm-1": 130, "symmetry": "E", "allowed_in": "Raman and infrared", "gruneisen_parameter": -0.1, "slope_cm-1_per_GPa": -0.1, "kinetic_energy_and_motion": "Sn 82%"}, {"frequency_cm-1": 147, "symmetry": "A1", "allowed_in": "Raman", "gruneisen_parameter": 0.1, "slope_cm-1_per_GPa": 0.1, "kinetic_energy_and_motion": "Sn 62%, Mg 20%, O 18%"}, {"frequency_cm-1": 195, "symmetry": "E", "allowed_in": "Raman and infrared", "gruneisen_parameter": 0.69, "slope_cm-1_per_GPa": 0.9, "kinetic_energy_and_motion": "Sn 67%, Mg 20%"}, {"frequency_cm-1": 199, "symmetry": "B1", "allowed_in": "Raman", "gruneisen_parameter": 0.3, "slope_cm-1_per_GPa": 0.4, "kinetic_energy_and_motion": "Mg 72%, O 28%"}, {"frequency_cm-1": 221, "symmetry": "A2", "allowed_in": "infrared", "gruneisen_parameter": 0.36, "slope_cm-1_per_GPa": 0.5, "kinetic_energy_and_motion": "Mg 51%, Sn 30%, O 19%"}, {"frequency_cm-1": 224, "symmetry": "B2", "allowed_in": "Raman", "gruneisen_parameter": 0.67, "slope_cm-1_per_GPa": 1.0, "kinetic_energy_and_motion": "Sn 60%, Mg 26%"}, {"frequency_cm-1": 235, "symmetry": "E", "allowed_in": "Raman and infrared", "gruneisen_parameter": 0.81, "slope_cm-1_per_GPa": 1.3, "kinetic_energy_and_motion": "Mg 57%, O 23%, Sn 20%"}, {"frequency_cm-1": 243, "symmetry": "A2", "allowed_in": "infrared", "gruneisen_parameter": 1.42, "slope_cm-1_per_GPa": 2.4, "kinetic_energy_and_motion": "O 57%, Mg 38%"}, {"frequency_cm-1": 248, "symmetry": "B2", "allowed_in": "Raman", "gruneisen_parameter": 0.82, "slope_cm-1_per_GPa": 1.4, "kinetic_energy_and_motion": "O 44%, Mg 38%, Sn 18%"}, {"frequency_cm-1": 254, "symmetry": "E", "allowed_in": "Raman and infrared", "gruneisen_parameter": 0.82, "slope_cm-1_per_GPa": 1.4, "kinetic_energy_and_motion": "Mg 69%, O 26%"}, {"frequency_cm-1": 266, "symmetry": "E", "allowed_in": "Raman and infrared", "gruneisen_parameter": 1.11, "slope_cm-1_per_GPa": 2.0, "kinetic_energy_and_motion": "O 49%, Mg 41%"}, {"frequency_cm-1": 269, "symmetry": "B1", "allowed_in": "Raman", "gruneisen_parameter": 1.19, "slope_cm-1_per_GPa": 2.2, "kinetic_energy_and_motion": "Mg 61%, O 39%"}, {"frequency_cm-1": 272, "symmetry": "A1", "allowed_in": "Raman", "gruneisen_parameter": 0.92, "slope_cm-1_per_GPa": 1.7, "kinetic_energy_and_motion": "Mg 61%, Sn 28%"}, {"frequency_cm-1": 273, "symmetry": "A2", "allowed_in": "infrared", "gruneisen_parameter": 0.64, "slope_cm-1_per_GPa": 1.2, "kinetic_energy_and_motion": "Mg 59%, O 37%"}, {"frequency_cm-1": 287, "symmetry": "E", "allowed_in": "Raman and infrared", "gruneisen_parameter": 1.53, "slope_cm-1_per_GPa": 3.0, "kinetic_energy_and_motion": "Mg 67%, O 32%"}, {"frequency_cm-1": 298, "symmetry": "B2", "allowed_in": "Raman", "gruneisen_parameter": 0.96, "slope_cm-1_per_GPa": 1.9, "kinetic_energy_and_motion": "Mg 78%"}, {"frequency_cm-1": 312, "symmetry": "E", "allowed_in": "Raman and infrared", "gruneisen_parameter": 1.14, "slope_cm-1_per_GPa": 2.4, "kinetic_energy_and_motion": "O 62%, Mg 37%"}, {"frequency_cm-1": 330, "symmetry": "A2", "allowed_in": "infrared", "gruneisen_parameter": 1.31, "slope_cm-1_per_GPa": 2.9, "kinetic_energy_and_motion": "O 54%, Mg 41%"}, {"frequency_cm-1": 333, "symmetry": "A1", "allowed_in": "Raman", "gruneisen_parameter": 1.18, "slope_cm-1_per_GPa": 2.7, "kinetic_energy_and_motion": "O 89%"}, {"frequency_cm-1": 336, "symmetry": "B1", "allowed_in": "Raman", "gruneisen_parameter": 1.66, "slope_cm-1_per_GPa": 3.8, "kinetic_energy_and_motion": "Mg 58%, O 38%; stretches Mg–O"}, {"frequency_cm-1": 338, "symmetry": "B2", "allowed_in": "Raman", "gruneisen_parameter": 1.56, "slope_cm-1_per_GPa": 3.6, "kinetic_energy_and_motion": "O 69%, Mg 24%"}, {"frequency_cm-1": 345, "symmetry": "E", "allowed_in": "Raman and infrared", "gruneisen_parameter": 0.9, "slope_cm-1_per_GPa": 2.1, "kinetic_energy_and_motion": "O 70%, Mg 17%"}, {"frequency_cm-1": 366, "symmetry": "A1", "allowed_in": "Raman", "gruneisen_parameter": 1.63, "slope_cm-1_per_GPa": 4.0, "kinetic_energy_and_motion": "Mg 72%, O 26%"}, {"frequency_cm-1": 376, "symmetry": "B1", "allowed_in": "Raman", "gruneisen_parameter": 1.38, "slope_cm-1_per_GPa": 3.5, "kinetic_energy_and_motion": "O 60%, Mg 39%; stretches Mg–O"}, {"frequency_cm-1": 378, "symmetry": "E", "allowed_in": "Raman and infrared", "gruneisen_parameter": 1.67, "slope_cm-1_per_GPa": 4.3, "kinetic_energy_and_motion": "Mg 48%, O 46%; stretches Mg–O"}, {"frequency_cm-1": 379, "symmetry": "B2", "allowed_in": "Raman", "gruneisen_parameter": 1.93, "slope_cm-1_per_GPa": 5.0, "kinetic_energy_and_motion": "O 75%, Mg 23%; stretches Mg–O"}, {"frequency_cm-1": 388, "symmetry": "E", "allowed_in": "Raman and infrared", "gruneisen_parameter": 1.68, "slope_cm-1_per_GPa": 4.4, "kinetic_energy_and_motion": "O 64%, Mg 33%; stretches Mg–O"}, {"frequency_cm-1": 394, "symmetry": "A2", "allowed_in": "infrared", "gruneisen_parameter": 1.93, "slope_cm-1_per_GPa": 5.2, "kinetic_energy_and_motion": "O 52%, Mg 43%; stretches Mg–O"}, {"frequency_cm-1": 402, "symmetry": "A1", "allowed_in": "Raman", "gruneisen_parameter": 1.5, "slope_cm-1_per_GPa": 4.1, "kinetic_energy_and_motion": "O 86%; stretches Mg–O"}, {"frequency_cm-1": 413, "symmetry": "A2", "allowed_in": "infrared", "gruneisen_parameter": 1.52, "slope_cm-1_per_GPa": 4.3, "kinetic_energy_and_motion": "Mg 74%, O 18%; stretches Mg–O"}, {"frequency_cm-1": 418, "symmetry": "E", "allowed_in": "Raman and infrared", "gruneisen_parameter": 1.19, "slope_cm-1_per_GPa": 3.4, "kinetic_energy_and_motion": "Mg 71%, O 20%"}, {"frequency_cm-1": 432, "symmetry": "A2", "allowed_in": "infrared", "gruneisen_parameter": 1.41, "slope_cm-1_per_GPa": 4.1, "kinetic_energy_and_motion": "O 78%, Mg 17%; stretches Sn–O"}, {"frequency_cm-1": 436, "symmetry": "E", "allowed_in": "Raman and infrared", "gruneisen_parameter": 1.54, "slope_cm-1_per_GPa": 4.6, "kinetic_energy_and_motion": "O 83%; stretches Mg–O"}, {"frequency_cm-1": 445, "symmetry": "A2", "allowed_in": "infrared", "gruneisen_parameter": 1.76, "slope_cm-1_per_GPa": 5.3, "kinetic_energy_and_motion": "O 69%, Mg 24%; stretches Mg–O"}, {"frequency_cm-1": 453, "symmetry": "E", "allowed_in": "Raman and infrared", "gruneisen_parameter": 1.72, "slope_cm-1_per_GPa": 5.3, "kinetic_energy_and_motion": "O 59%, Mg 40%; stretches Mg–O"}, {"frequency_cm-1": 460, "symmetry": "B1", "allowed_in": "Raman", "gruneisen_parameter": 1.65, "slope_cm-1_per_GPa": 5.2, "kinetic_energy_and_motion": "O 70%, Mg 23%; stretches Mg–O"}, {"frequency_cm-1": 461, "symmetry": "B2", "allowed_in": "Raman", "gruneisen_parameter": 1.59, "slope_cm-1_per_GPa": 5.0, "kinetic_energy_and_motion": "O 71%, Mg 29%; stretches Mg–O"}, {"frequency_cm-1": 477, "symmetry": "B2", "allowed_in": "Raman", "gruneisen_parameter": 0.83, "slope_cm-1_per_GPa": 2.7, "kinetic_energy_and_motion": "Mg 56%, O 23%, Sn 22%"}, {"frequency_cm-1": 489, "symmetry": "A1", "allowed_in": "Raman", "gruneisen_parameter": 1.0, "slope_cm-1_per_GPa": 3.3, "kinetic_energy_and_motion": "O 96%; stretches Sn–O and Mg–O"}, {"frequency_cm-1": 494, "symmetry": "E", "allowed_in": "Raman and infrared", "gruneisen_parameter": 1.52, "slope_cm-1_per_GPa": 5.1, "kinetic_energy_and_motion": "O 85%; stretches Mg–O and Sn–O"}, {"frequency_cm-1": 501, "symmetry": "E", "allowed_in": "Raman and infrared", "gruneisen_parameter": 1.34, "slope_cm-1_per_GPa": 4.6, "kinetic_energy_and_motion": "O 87%; stretches Sn–O"}, {"frequency_cm-1": 504, "symmetry": "B2", "allowed_in": "Raman", "gruneisen_parameter": 1.68, "slope_cm-1_per_GPa": 5.8, "kinetic_energy_and_motion": "O 87%; stretches Mg–O"}, {"frequency_cm-1": 505, "symmetry": "B1", "allowed_in": "Raman", "gruneisen_parameter": 1.8, "slope_cm-1_per_GPa": 6.2, "kinetic_energy_and_motion": "O 87%; stretches Mg–O"}, {"frequency_cm-1": 514, "symmetry": "B1", "allowed_in": "Raman", "gruneisen_parameter": 1.1, "slope_cm-1_per_GPa": 3.9, "kinetic_energy_and_motion": "O 89%; stretches Sn–O"}, {"frequency_cm-1": 528, "symmetry": "A2", "allowed_in": "infrared", "gruneisen_parameter": 1.67, "slope_cm-1_per_GPa": 6.0, "kinetic_energy_and_motion": "O 85%; stretches Mg–O and Sn–O"}, {"frequency_cm-1": 534, "symmetry": "B1", "allowed_in": "Raman", "gruneisen_parameter": 1.25, "slope_cm-1_per_GPa": 4.5, "kinetic_energy_and_motion": "O 83%; stretches Mg–O and Sn–O"}, {"frequency_cm-1": 541, "symmetry": "A1", "allowed_in": "Raman", "gruneisen_parameter": 1.58, "slope_cm-1_per_GPa": 5.8, "kinetic_energy_and_motion": "O 82%, Mg 18%; stretches Mg–O"}, {"frequency_cm-1": 546, "symmetry": "E", "allowed_in": "Raman and infrared", "gruneisen_parameter": 1.12, "slope_cm-1_per_GPa": 4.1, "kinetic_energy_and_motion": "O 88%"}, {"frequency_cm-1": 562, "symmetry": "E", "allowed_in": "Raman and infrared", "gruneisen_parameter": 1.48, "slope_cm-1_per_GPa": 5.7, "kinetic_energy_and_motion": "O 87%; stretches Sn–O and Mg–O"}, {"frequency_cm-1": 569, "symmetry": "B2", "allowed_in": "Raman", "gruneisen_parameter": 1.24, "slope_cm-1_per_GPa": 4.8, "kinetic_energy_and_motion": "O 93%; stretches Sn–O"}, {"frequency_cm-1": 586, "symmetry": "E", "allowed_in": "Raman and infrared", "gruneisen_parameter": 1.15, "slope_cm-1_per_GPa": 4.6, "kinetic_energy_and_motion": "O 91%; stretches Sn–O"}, {"frequency_cm-1": 588, "symmetry": "A2", "allowed_in": "infrared", "gruneisen_parameter": 1.57, "slope_cm-1_per_GPa": 6.3, "kinetic_energy_and_motion": "O 85%; stretches Mg–O and Sn–O"}, {"frequency_cm-1": 592, "symmetry": "A1", "allowed_in": "Raman", "gruneisen_parameter": 1.03, "slope_cm-1_per_GPa": 4.2, "kinetic_energy_and_motion": "O 94%; stretches Sn–O"}, {"frequency_cm-1": 630, "symmetry": "E", "allowed_in": "Raman and infrared", "gruneisen_parameter": 1.21, "slope_cm-1_per_GPa": 5.2, "kinetic_energy_and_motion": "O 90%; stretches Sn–O and Mg–O"}, {"frequency_cm-1": 631, "symmetry": "B1", "allowed_in": "Raman", "gruneisen_parameter": 1.12, "slope_cm-1_per_GPa": 4.8, "kinetic_energy_and_motion": "O 94%; stretches Sn–O"}, {"frequency_cm-1": 635, "symmetry": "B2", "allowed_in": "Raman", "gruneisen_parameter": 1.22, "slope_cm-1_per_GPa": 5.3, "kinetic_energy_and_motion": "O 98%; stretches Sn–O and Mg–O"}, {"frequency_cm-1": 666, "symmetry": "E", "allowed_in": "Raman and infrared", "gruneisen_parameter": 1.21, "slope_cm-1_per_GPa": 5.5, "kinetic_energy_and_motion": "O 89%; stretches Mg–O and Sn–O"}, {"frequency_cm-1": 668, "symmetry": "A1", "allowed_in": "Raman", "gruneisen_parameter": 1.07, "slope_cm-1_per_GPa": 4.8, "kinetic_energy_and_motion": "O 98%; stretches Sn–O and Mg–O"}], "bulk_modulus_GPa": 147, "percent_change_of_axes_for_1_percent_of_volume": {"a": 0.34, "c": 0.32}}, "structure": {"cell": {"a": 6.113, "c": 8.635}, "sites": [["Mg", "4a", 0, 0.2326, 0], ["Mg", "4c", 0.251, 0.251, 0.375], ["Sn", "4b", 0.5, 0.2343, 0], ["O", "8d", 0.0132, 0.2532, 0.7578], ["O", "8d", 0.2552, 0.4782, 0.9905]], "relaxed_in": "r²SCAN", "starting_structure": "a calculated one from the Alexandria database"}, "ground_state": {"method": "r²SCAN", "program": "dft", "energy_above_hull_meV_per_atom": 0, "magnetic_order": "none"}, "notes_on_the_results": {"notes": ["A separate calculation of its harmonic spectrum, by frozen waves, found no imaginary mode at its own wavevectors."]}, "run_times": {"this_property": ["r²SCAN relaxation in a fixed cell, 5 runs (28 atoms, 108 k-points): from 14 s (1 step) to 32 s (5 steps) on 16 vCPUs (AMD EPYC), summing to 1.8 min.", "r²SCAN DFPT Γ-point phonons with their ground state, 3 runs (28 atoms, 36 k-points): 63 to 75 s each on 16 vCPUs (AMD EPYC), summing to 3.5 min.", "Together these used 84 vCPU-minutes."]}}